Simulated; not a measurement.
{"formula": "Ba2VH6", "space_group": "Fm-3m", "property": "altermagnetism and spin splitting", "method": {"name": "r²SCAN", "program": "dft", "known_error": "Its classing of a given order agreed with a second analysis for all 137 antiferromagnets in our tests, so it is as sure as the calculated order and structure."}, "notes": ["The remaining notes are on the crystal's structure and ground state.", "r²SCAN can choose the wrong magnetic order, or give one to a crystal that really has none."], "caution": "The crystal's structure or ground state is in some doubt; see the notes after the results.", "values": {"is_altermagnet": false, "largest_spin_moment_within_a_sphere_μB": 1.7}, "structure": {"cell": {"a": 8.101}, "sites": [["Ba", "8c", 0.25, 0.25, 0.25], ["V", "4a", 0, 0, 0], ["H", "24e", 0.2277, 0, 0]], "relaxed_in": "r²SCAN", "starting_structure": "a calculated one, made by putting other elements into a structure from the Materials Project or the Crystallography Open Database and relaxing it with the learned potential PET-OMat"}, "ground_state": {"method": "r²SCAN", "program": "dft", "energy_above_hull_meV_per_atom": 0, "magnetic_order": "antiferromagnetic"}, "notes_on_the_results": {"notes": ["In the calculated order, spins are opposed in 2/3 of the V–V pairs at 5.73 Å and in none at 8.10 Å. The real crystal's pattern can be another.", "It isn't an altermagnet, since a translation takes one spin's atoms to the other's, which makes the two spins' bands the same at every k-point. None of the orders that were searched is one.", "The remaining notes are on the crystal's structure and ground state.", "Without a U, the gap in r²SCAN of a compound with moments on an open d shell can be several times too narrow."]}}